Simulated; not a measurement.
{"series": "A molecule breaks one of a surface atom's bonds (the etchant: HF; the proton's relay: H₂O; the surface: β-Si₃N₄(0001) with 6.0 NH₂ and 6.0 NH per nm²; the site: 1; the bond: to *NH (a back bond); the atom's end groups: F; the atom's bonds to the solid: 3)", "what_changes": "the reacting element", "about": "These values are gathered from the members' own records, and the series may have further members that aren't given here. A pair of members is compared in the methods that have both. The methods disagree on it if two put it in opposite orders, each by more than any stated margin, and it's otherwise too close to tell if one is within that margin. Signs are counted likewise. A percentage is null where the mean size is within the margin. Agreement between methods doesn't show that they're right.", "quantities": [{"quantity": "the barrier from the lowest earlier minimum on the surface to the saddle, in eV"}, {"quantity": "the largest rise on the whole way from the reactants to the products, any desorption included, in eV"}, {"quantity": "the saddle's energy from the gas, in eV"}, {"quantity": "the adsorption energy, in eV", "methods_and_checks": [{"for": ["Ge", "Zr"], "about": "Plane-wave PAW DFT on slabs in VASP 6.6.1, with no zero-point terms. A learned potential proposed the structures, r²SCAN+rVV10 converged them, and any other method is a single point on those. Where 17 saddles from the same search were set against experiments, mostly for small molecules on silicon and metals, r²SCAN+rVV10's energy from the gas was off by 0.38 eV on average (70% of their mean size), and too low in 16. Against seven measured activation energies of eliminations from silanes, halodisilanes and germanes in the gas, r²SCAN+rVV10 with zero-point terms was off by 0.18 eV on average (8%), and missed our mark on the changes between like reactions (0.28 eV off, or about 100% of their mean size). On those molecules ωB97M-V (7%) and CCSD(T) (5%) met our marks. The highest step of one atom's removal didn't predict the measured activation energies of eight whole etches of Si and SiO₂, and missed our mark. Three of those, all by halogens or their atoms, had a stage for which no path to a stable product was found, and the other five were off by 0.8 eV on average (about 80%). These checks, and any counts of repeated searches, are from calculations in our DFT code, another code. The quickest 26 of 28 steps that were searched afresh in both codes had the same sort of outcome, though in one a search found only a part of the path. Their r²SCAN+rVV10 barriers and other energies differed by a mean 0.018 eV (under 2%), and by at most 0.05 eV but for two reaction energies (0.13 and 0.28 eV), whose searches probably found different products. The other 2 weren't compared. RPBE has no dispersion term, so can put a state that dispersion binds, as it does a large adsorbed molecule, far too high. The methods' agreement is therefore also counted without it. A value “on a cluster” is a hybrid's on the slab, corrected to the named method on a cluster that is cut from it, and so isn't independent of that hybrid's."}, {"for": ["Hf", "Sn", "Ti"], "about": "Plane-wave PAW DFT on slabs in VASP 6.6.1, with no zero-point terms. A learned potential proposed the structures, r²SCAN+rVV10 converged them, and any other method is a single point on those. Where 17 saddles from the same search were set against experiments, mostly for small molecules on silicon and metals, r²SCAN+rVV10's energy from the gas was off by 0.38 eV on average (70% of their mean size), and too low in 16. Against seven measured activation energies of eliminations from silanes, halodisilanes and germanes in the gas, r²SCAN+rVV10 with zero-point terms was off by 0.18 eV on average (8%), and missed our mark on the changes between like reactions (0.28 eV off, or about 100% of their mean size). On those molecules ωB97M-V (7%) and CCSD(T) (5%) met our marks. The highest step of one atom's removal didn't predict the measured activation energies of eight whole etches of Si and SiO₂, and missed our mark. Three of those, all by halogens or their atoms, had a stage for which no path to a stable product was found, and the other five were off by 0.8 eV on average (about 80%). These checks, and any counts of repeated searches, are from calculations in our DFT code, another code. The quickest 26 of 28 steps that were searched afresh in both codes had the same sort of outcome, though in one a search found only a part of the path. Their r²SCAN+rVV10 barriers and other energies differed by a mean 0.018 eV (under 2%), and by at most 0.05 eV but for two reaction energies (0.13 and 0.28 eV), whose searches probably found different products. The other 2 weren't compared. RPBE has no dispersion term, so can put a state that dispersion binds, as it does a large adsorbed molecule, far too high. The methods' agreement is therefore also counted without it."}], "agreement": {"margin": 0.03, "all methods but CCSD(T) on a cluster and RPBE and ωB97M-V on a cluster": {"on_each_pair's_order": {"agree": 4, "disagree": 0, "too_close_to_tell": 6}}, "all methods": {"on_each_pair's_order": {"agree": 3, "disagree": 6, "too_close_to_tell": 1}}, "HSE06-D3(BJ) against r²SCAN+rVV10": {"on_each_pair's_order": {"agree": 5, "disagree": 0, "too_close_to_tell": 5}, "mean_difference": 0.178, "mean_absolute_difference_as_percent_of_the_mean_size": 11.7}, "rev-vdW-DF2 against r²SCAN+rVV10": {"on_each_pair's_order": {"agree": 4, "disagree": 0, "too_close_to_tell": 6}, "mean_difference": 0.144, "mean_absolute_difference_as_percent_of_the_mean_size": 9.5}, "RPBE against r²SCAN+rVV10": {"on_each_pair's_order": {"agree": 3, "disagree": 4, "too_close_to_tell": 3}, "mean_difference": 0.882, "mean_absolute_difference_as_percent_of_the_mean_size": 58.1}, "ωB97M-V on a cluster against r²SCAN+rVV10": {"on_each_pair's_order": {"agree": 1, "disagree": 0}, "mean_difference": 0.28, "mean_absolute_difference_as_percent_of_the_mean_size": 19.3}}}, {"quantity": "the reaction energy, in eV", "methods_and_checks": [{"for": ["Ge", "Zr"], "about": "Plane-wave PAW DFT on slabs in VASP 6.6.1, with no zero-point terms. A learned potential proposed the structures, r²SCAN+rVV10 converged them, and any other method is a single point on those. Where 17 saddles from the same search were set against experiments, mostly for small molecules on silicon and metals, r²SCAN+rVV10's energy from the gas was off by 0.38 eV on average (70% of their mean size), and too low in 16. Against seven measured activation energies of eliminations from silanes, halodisilanes and germanes in the gas, r²SCAN+rVV10 with zero-point terms was off by 0.18 eV on average (8%), and missed our mark on the changes between like reactions (0.28 eV off, or about 100% of their mean size). On those molecules ωB97M-V (7%) and CCSD(T) (5%) met our marks. The highest step of one atom's removal didn't predict the measured activation energies of eight whole etches of Si and SiO₂, and missed our mark. Three of those, all by halogens or their atoms, had a stage for which no path to a stable product was found, and the other five were off by 0.8 eV on average (about 80%). These checks, and any counts of repeated searches, are from calculations in our DFT code, another code. The quickest 26 of 28 steps that were searched afresh in both codes had the same sort of outcome, though in one a search found only a part of the path. Their r²SCAN+rVV10 barriers and other energies differed by a mean 0.018 eV (under 2%), and by at most 0.05 eV but for two reaction energies (0.13 and 0.28 eV), whose searches probably found different products. The other 2 weren't compared. RPBE has no dispersion term, so can put a state that dispersion binds, as it does a large adsorbed molecule, far too high. The methods' agreement is therefore also counted without it. A value “on a cluster” is a hybrid's on the slab, corrected to the named method on a cluster that is cut from it, and so isn't independent of that hybrid's."}, {"for": ["Hf", "Sn", "Ti"], "about": "Plane-wave PAW DFT on slabs in VASP 6.6.1, with no zero-point terms. A learned potential proposed the structures, r²SCAN+rVV10 converged them, and any other method is a single point on those. Where 17 saddles from the same search were set against experiments, mostly for small molecules on silicon and metals, r²SCAN+rVV10's energy from the gas was off by 0.38 eV on average (70% of their mean size), and too low in 16. Against seven measured activation energies of eliminations from silanes, halodisilanes and germanes in the gas, r²SCAN+rVV10 with zero-point terms was off by 0.18 eV on average (8%), and missed our mark on the changes between like reactions (0.28 eV off, or about 100% of their mean size). On those molecules ωB97M-V (7%) and CCSD(T) (5%) met our marks. The highest step of one atom's removal didn't predict the measured activation energies of eight whole etches of Si and SiO₂, and missed our mark. Three of those, all by halogens or their atoms, had a stage for which no path to a stable product was found, and the other five were off by 0.8 eV on average (about 80%). These checks, and any counts of repeated searches, are from calculations in our DFT code, another code. The quickest 26 of 28 steps that were searched afresh in both codes had the same sort of outcome, though in one a search found only a part of the path. Their r²SCAN+rVV10 barriers and other energies differed by a mean 0.018 eV (under 2%), and by at most 0.05 eV but for two reaction energies (0.13 and 0.28 eV), whose searches probably found different products. The other 2 weren't compared. RPBE has no dispersion term, so can put a state that dispersion binds, as it does a large adsorbed molecule, far too high. The methods' agreement is therefore also counted without it."}], "agreement": {"margin": 0.03, "all methods but CCSD(T) on a cluster and RPBE and ωB97M-V on a cluster": {"on_each_pair's_order": {"agree": 9, "disagree": 0, "too_close_to_tell": 1}}, "all methods": {"on_each_pair's_order": {"agree": 9, "disagree": 0, "too_close_to_tell": 1}}, "HSE06-D3(BJ) against r²SCAN+rVV10": {"on_each_pair's_order": {"agree": 9, "disagree": 0, "too_close_to_tell": 1}, "mean_difference": 0.216, "mean_absolute_difference_as_percent_of_the_mean_size": 17.9}, "rev-vdW-DF2 against r²SCAN+rVV10": {"on_each_pair's_order": {"agree": 9, "disagree": 0, "too_close_to_tell": 1}, "mean_difference": 0.178, "mean_absolute_difference_as_percent_of_the_mean_size": 14.8}, "RPBE against r²SCAN+rVV10": {"on_each_pair's_order": {"agree": 9, "disagree": 0, "too_close_to_tell": 1}, "mean_difference": 0.688, "mean_absolute_difference_as_percent_of_the_mean_size": 57.0}, "ωB97M-V on a cluster against r²SCAN+rVV10": {"on_each_pair's_order": {"agree": 1, "disagree": 0}, "mean_difference": 0.125, "mean_absolute_difference_as_percent_of_the_mean_size": 12.8}}}]}